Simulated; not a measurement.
{"formula": "C2H3K2O5P", "space_group": "P2_1/c", "property": "effective masses", "method": {"name": "r²SCAN+rVV10 without spin–orbit coupling or phonons, as the bare bands' conductivity masses, averaged over each edge's carriers at 300 K", "program": "The DFT code and BoltzTraP2 26.3.1"}, "notes": ["A carrier's mass is the harmonic mean over directions.", "The distance to the next band is the least at one k-point, among the states within 0.1 eV of the edge.", "A density-of-states mass gives the effective density of states at 300 K, and can lie under the conductivity mass where a band isn't parabolic.", "Values are capped at 50 mₑ. A heavier mass is only rough, and the interpolation's noise can make it far too light.", "Coordinates of k are in the reciprocal axes of the conventional cell.", "The remaining notes are on the crystal's structure and ground state.", "The gap in r²SCAN+rVV10 is typically 20 to 30% too narrow, by our tests."], "caution": "Some of these results are doubtful; see the notes after them.", "structure": {"cell": {"a": 9.189, "b": 10.071, "c": 6.793, "beta": 96.65}, "sites": [["K", "4e", 0.0569, 0.2283, 0.0384], ["K", "4e", 0.4382, 0.202, 0.0331], ["H", "4e", 0.045, 0.5255, 0.7628], ["H", "4e", 0.2978, 0.6902, 0.1051], ["H", "4e", 0.4142, 0.5461, 0.1501], ["C", "4e", 0.1919, 0.5158, 0.2027], ["C", "4e", 0.3052, 0.5821, 0.0925], ["P", "4e", 0.2824, 0.5372, 0.8299], ["O", "4e", 0.069, 0.575, 0.2017], ["O", "4e", 0.1258, 0.5946, 0.7454], ["O", "4e", 0.2194, 0.0952, 0.7814], ["O", "4e", 0.2785, 0.1124, 0.3147], ["O", "4e", 0.3988, 0.609, 0.733]], "relaxed_in": "r²SCAN+rVV10", "starting_structure": "a measured one from the Crystallography Open Database"}, "values": {"electron_mass_mₑ": 15, "electron_masses_by_direction_mₑ": {"along b": 12, "at 11° from the normal to the ab plane": 12, "at 11° from a": 29}, "electron_density_of_states_mass_mₑ": 14, "effective_density_of_conduction_states_at_300_K_per_cm3": 1.3e+21, "conduction_bottom_at": "near k = (0, 0.33, 0)", "distance_to_the_next_conduction_band_eV": 0.0, "hole_mass_mₑ": 46, "hole_masses_by_direction_mₑ": {"along b": 30, "at 14° from c": "over 50", "at 14° from the normal to the bc plane": "over 50"}, "hole_density_of_states_mass_mₑ": 18, "effective_density_of_valence_states_at_300_K_per_cm3": 1.8e+21, "valence_top_at": "Γ", "distance_to_the_next_valence_band_eV": 0.0}, "ground_state": {"method": "r²SCAN+rVV10", "program": "dft", "energy_above_hull_meV_per_atom": 105, "magnetic_order": "none"}, "notes_on_the_results": {"notes": ["Holes, whose edge lies at Γ: 29.5 mₑ along b, 52 at 14° from c and 85 at 14° from the normal to the bc plane, with a harmonic mean of 46.3. Their density-of-states mass, with all bands and valleys, is 17.5 mₑ. At the edge's own wavevector, the next band lies 0.03 eV lower. Among the states within 0.1 eV of the edge, that vertical distance falls to zero."], "on_the_method": {"known_error": "We have no test on bands as narrow as its electrons' and holes', whose masses depend strongly on the functional, and whose real carriers often hop as small polarons."}}, "run_times": {"this_property": ["r²SCAN+rVV10 single point with band energies, 6 runs (52 atoms, 20 k-points): from 11 s (bands at 1 k-point) to 2.2 min (bands at 320 k-points) on 16 vCPUs, summing to 6.2 min.", "BoltzTraP2, band interpolation and Boltzmann transport (52 atoms, 15 bands, 180 irreducible k-points): 7 s on 4 vCPUs (AMD EPYC).", "Together these used 1.7 vCPU-hours."]}}